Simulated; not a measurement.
{"formula": "In2BiTe", "space_group": "R-3m", "property": "electric field gradients and quadrupole couplings", "method": {"name": "r²SCAN+rVV10", "program": "dft", "known_error": "In our tests on 74 crystals, 83 quadrupole couplings of various elements lay typically 10% from the measured ones, and within 25% four times in five, though small ones can be far off."}, "notes": ["The gradients are for atoms at rest. Vzz is the tensor's principal value of largest size. A coupling is the size of eQVzz/h, for the isotope's tabulated quadrupole moment Q (Stone, IAEA, INDC(NDS)-0833, 2021, and for Bi arXiv:2503.19488). The gradients are calculated with harder PAW data than usual, which can change the gradients at elements other than Bi by about a tenth.", "Spin–orbit coupling is left out, which can move the gradients at and beside In, Bi and Te. In our tests it moved some heavy elements' by next to nothing, and Bi's in Bi₂Se₃ by over half."], "caution": "Some of these results are doubtful; see the notes after them.", "structure": {"cell": {"a": 4.355, "c": 21.745}, "sites": [["In", "6c", 0, 0, 0.2514], ["Bi", "3a", 0, 0, 0], ["Te", "3b", 0, 0, 0.5]], "relaxed_in": "r²SCAN+rVV10", "starting_structure": "a calculated one from the Alexandria database"}, "values": {"sites": {"In": {"Vzz_1e21_V_per_m2": 0.39, "asymmetry": 0.0, "isotope": "115In", "quadrupole_coupling_size_MHz": 7.27, "highest_NQR_line_MHz": 1.21}, "Bi": {"Vzz_1e21_V_per_m2": -6.78, "asymmetry": 0.0, "Vzz_axis": "along c", "isotope": "209Bi", "quadrupole_coupling_size_MHz": 69.2, "highest_NQR_line_MHz": 11.5}, "Te": {"Vzz_1e21_V_per_m2": -1.76, "asymmetry": 0.0}}}, "ground_state": {"method": "r²SCAN+rVV10", "program": "dft", "energy_above_hull_meV_per_atom": 48, "magnetic_order": "none"}, "notes_on_the_results": {"notes": ["At Bi, a coarser mesh of k-points changes the gradient by 7%.", "By Löwdin's projections, Bi's p orbital along the axis of Vzz holds 1.13 electrons, and the two across it 1.09 each on average. These counts move charge from anions to cations, so they compare only between sites with like neighbours, and to about 0.03 electron. In our tests an imbalance of under 0.2 electron followed the gradient poorly.", "At In and Te, a coarser mesh of k-points may change the gradient by up to a quarter, or by 0.04 × 10²¹ V/m² where it is small."]}, "run_times": {"this_property": ["r²SCAN+rVV10 single point with electric field gradients, 2 runs (4 atoms, 800 eV cutoff): 27 s (4,000 k-points) and 48 s (8,788 k-points) on 16 vCPUs (AMD EPYC).", "r²SCAN+rVV10 single point (4 atoms, 2,025 k-points): 27 s on 4 vCPUs (AMD EPYC).", "Together these used 22 vCPU-minutes."]}}